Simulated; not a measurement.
{"formula": "Sr2InTaO6", "space_group": "P2_1/c", "property": "point defect", "of": {"defect": "Li on Sr's site"}, "method": {"name": "r²SCAN supercell at one k-point, searched from several starting structures in PBEsol, corrected for its size, and set against HSE06's band edges", "program": "VASP 6.6.1, with our DFT code for the band edges and the permittivity, and pydefect 0.10.1 for the correction", "known_error": "Twenty-four acceptors' levels were 0.26 eV from measured ones on average, and mostly too deep, and localised holes were up to 0.8 eV too deep; formation energies were 0.5 eV off for Schottky and Frenkel pairs, nearly all in halides, and a like calculation of neutral oxygen vacancies was 0.8 eV off."}, "notes": ["Charges from +1 to −1 were calculated, in a supercell of 80 atoms whose images lie 11.5 Å apart. There, at one mean-value k-point, away from Γ, VASP relaxed nine defect structures with PBEsol, and then, with r²SCAN, the best at each charge that the defect held. A relaxation stops, often at its first step in the second functional, once it is predicted to gain under 4 meV more in the first or 8 meV in the second, and that gain is counted. One that runs out of steps may have up to 50 meV left. The size correction (after Kumagai and Oba) uses a static permittivity of 20 to 23 by axis.", "The remaining notes are on the crystal's structure and ground state.", "In a wide-gap oxide of Ti, V, Nb, Ta, Mo or W, the gap in r²SCAN is typically 0 to 15% below the measured edge of absorption, by our tests."], "caution": "Some of these results are doubtful; see the notes after them.", "structure": {"cell": {"a": 5.735, "b": 5.766, "c": 9.933, "beta": 125.19}, "sites": [["Sr", "4e", 0.2555, 0.0292, 0.7496], ["In", "2a", 0, 0, 0], ["Ta", "2d", 0.5, 0, 0.5], ["O", "4e", 0.1913, 0.0158, 0.2606], ["O", "4e", 0.2623, 0.7064, 0.0352], ["O", "4e", 0.3327, 0.2264, 0.0375]], "relaxed_in": "r²SCAN", "starting_structure": "a measured one from the Crystallography Open Database"}, "values": {"host_band_gap_eV": 5.84, "stable_charges": [1, 0, -1], "transition_levels": [{"charges": "+1/0", "above_valence_band_eV": null, "below_conduction_band_eV": null}, {"charges": "0/-1", "above_valence_band_eV": 0.95, "below_conduction_band_eV": 4.9, "kind": "hole localised at the defect"}], "formation_energy_with_fermi_level_at_valence_band_top_eV": {"+1": 1.65, "0": 2.35, "-1": 3.3}, "formation_energy_with_fermi_level_in_mid_gap_eV": 0.38, "growth_for_these_energies": {"favours_the_defect": "most", "chemical_potentials_from_elements_at_0_K_eV": {"Li": -2.85, "Sr": -5.72}, "in_equilibrium_with": ["O₂ gas at 1000 K and 1 bar", "solid In₂O₃ from the Materials Project", "solid Li₃TaO₄ from the Materials Project", "solid Sr₂Ta₂O₇ from the Materials Project"]}, "unpaired_electrons": {"+1": 0, "0": 1, "-1": 0}, "capture_of_a_carrier": {"charge_before": 0, "captures": "electron", "zero_phonon_line_eV": 4.9, "relaxation_energy_eV": 1.17, "mean_phonon_energy_meV": 47, "huang_rhys_factor": 24.7, "classical_barrier_to_nonradiative_capture_eV": 2.97, "emission_peak_if_radiative_eV": 3.73, "emission_width_at_300_K_eV": 0.65}}, "ground_state": {"method": "r²SCAN", "program": "our DFT code", "energy_above_hull_meV_per_atom": 0, "magnetic_order": "none"}, "notes_on_the_results": {"notes": ["Aligned by the mean electrostatic potential, HSE06's valence-band top lies 0.76 eV below r²SCAN's, and its conduction-band bottom 0.31 eV above r²SCAN's, whose gap is 4.78 eV with the supercell's settings. These values leave out spin–orbit coupling, which narrows the ground state's gap by 0.03 eV. Unless it is said below, a deep level stays put while those edges move, so its depth changes by that edge's shift.", "The level (+1/0) isn't settled, since if the localised hole comes out too deep, it comes out too near the valence band. The crossing (+1/−1) doesn't depend on that, and lies 0.82 eV above the valence-band top. At the level (0/−1) the hole is localised on a single O (one with 1 In, 3 Sr and 1 Ta neighbours). Its energy is taken from the orbital that it empties, in the distorted cell with that orbital filled, since r²SCAN would spread it out, and moves with the valence-band top from r²SCAN to HSE06.", "At a charge of −1, it has 4 O at 2.13 to 2.22 Å, where Sr had 8 O at 2.52 to 2.86 Å (of which 5 O are now 3.37 to 3.67 Å away), and lies 0.9 Å off the site. At a charge of +1, it has 4 O at 2.02 to 3.00 Å, where Sr had 8 O at 2.52 to 2.86 Å (of which 4 O are now 3.11 to 3.52 Å away), and lies 0.7 Å off the site, and one O atom has moved 1.3 Å off its site, and two O have formed a bond of 1.51 Å. At a charge of 0 the defect has the localised hole. 71% of its orbital is on one O, with 13% on another O nearby. The first O's bond to Ta, of 1.95 Å, lengthens by 0.17 Å, its bond to In, of 2.13 Å, lengthens by 0.06 Å, and its 3 bonds to Sr, of 2.51 to 3.19 Å, change by between −0.05 and +0.16 Å.", "At a charge of 0 the defect can capture an electron from the conduction-band bottom, which frees 4.90 eV. The atoms then move, by 3.3 amu^½ Å in mass-weighted distance, and give 1.17 eV to phonons, so the emission peaks at 3.73 eV. Of that relaxation, 0.34 eV is the correction for the cell's size, mostly for the ions' polarisation beyond it. The motion and its forces are only those within the cell. By the forces that set off that motion, the phonons' mean energy is 47 meV, and so the Huang–Rhys factor is 25. That makes the band 0.55 eV wide at half its height in the cold, and 0.65 eV at 300 K. The two states' parabolas cross 3.0 eV up, which is the classical barrier to capture without light. Any error in HSE06's gap passes into these energies. Stiff modes rule the phonons' mean energy, so the Huang–Rhys factor is a lower bound. The electron is taken from its band's edge, though by this method it first traps itself in this crystal, by 0.45 eV, which would lower the zero-phonon line by as much. In our tests in GaN, this method's emission peaks were 0.15 to 0.9 eV too low.", "By this method a hole also traps itself in the perfect crystal, by 0.59 eV, so no more than the rest of its depth binds it to the defect.", "These numbers aren't settled, and are only for information. Counted from the valence-band top, the runs put the level (+1/0) at 0.70 eV.", "O₂ is taken as no richer than at 1000 K and 1 bar, and all else is at 0 K. With the Fermi level less than 2.54 eV below the conduction-band bottom its energy is below zero, so it would form until it had pushed the Fermi level back.", "The charge 0 is stable by only 0.13 eV, which is within this method's error, so it may not be stable at all. This Li has no valence electron left to give once the defect's charge is −1, so at +1 the further holes are on the host's atoms. Only the nearest neighbours are listed, so longer bonds may be left out. In such a compound of Ta, HSE06's gap may be too wide as well as too narrow, and the levels' depths err with it. The edges' error also passes into the formation energies of charged states, and of those with a shallow or localised carrier."]}, "run_times": {"this_property": ["Our DFT code, r²SCAN single point (20 atoms, 36 k-points): 16 s on 4 vCPUs (Intel Xeon).", "Our DFT code, HSE06 single point with band energies (20 atoms, 24 k-points, bands at 6 k-points): 62 s on 16 vCPUs (AMD EPYC).", "Our DFT code, r²SCAN single point with band energies (20 atoms, 64 k-points, bands at 4 k-points): 21 s on 4 vCPUs (Intel Xeon).", "Our DFT code, r²SCAN DFPT Γ-point phonons, permittivity and Born charges with their ground state (20 atoms, 36 k-points, further k-points of its own for the field's response): 56 s on 16 vCPUs (AMD EPYC).", "pydefect, finite-size charge corrections, 17 runs: 2 to 4 s each on 4 vCPUs (Intel Xeon), summing to 37 s.", "Its runs, timed or not, include those on the perfect crystal, and any on an element, but not those behind its hull of competing phases."]}}